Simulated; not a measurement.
{"formula": "Ti4Ta4Mo3", "space_group": "C2/m", "property": "Bader charges", "method": {"name": "r²SCAN, with Bader's analysis of the density", "program": "our DFT code", "known_error": "In our tests on over 100 crystals, our DFT code's and VASP's mean charges of an element differed by 0.01 e in the median, and by about 0.3 e at most, in perchlorates, where our DFT code's match a calculation with all the electrons."}, "notes": ["Sites are numbered by element in the order of the structure's list, and are given only where an element's atoms differ by 0.05 e or more.", "A Bader charge is not an oxidation state: in a salt it's usually smaller, and in an alloy it also counts how the atoms share the space.", "Our own script averages the atoms' charges, and gives any maximum of the density on a bond between two like atoms of a non-metal or metalloid to those atoms.", "Electrons between the atoms, as in an electride, count as an atom's unless the density has a maximum there.", "The values leave out spin–orbit coupling."], "values": {"mean_charges_e": {"Ti": 0.95, "Ta": -0.26, "Mo": -0.91}, "charges_of_unlike_sites_e": {"Ti1": 1.09, "Ti2": 0.8, "Ta1": -0.55, "Ta2": 0.02, "Mo1": -0.81, "Mo2": -0.96}, "mean_basin_volumes_Å3": {"Ti": 11.7, "Ta": 19.7, "Mo": 20.1}}, "structure": {"cell": {"a": 28.868, "b": 4.523, "c": 2.86, "beta": 95.34}, "sites": [["Ti", "4i", 0.091, 0, 0.7942], ["Ti", "4i", 0.275, 0, 0.0564], ["Ta", "4i", 0.1811, 0, 0.4527], ["Ta", "4i", 0.4541, 0, 0.6609], ["Mo", "2a", 0, 0, 0], ["Mo", "4i", 0.3645, 0, 0.8672]], "relaxed_in": "r²SCAN", "starting_structure": "a calculated one from the Alexandria database"}, "ground_state": {"method": "r²SCAN", "program": "our DFT code", "energy_above_hull_meV_per_atom": 56, "magnetic_order": "none"}, "run_times": {"this_property": ["Our DFT code, r²SCAN single point with Bader charges (11 atoms, 504 k-points): 28 s on 16 vCPUs (AMD EPYC)."]}}